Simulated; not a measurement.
{"material": "amorphous SiO₂/largely crystalline HfO₂ with an oxide layer of 50% Ga and 50% Lu", "family": "dipole layers between amorphous silica and largely crystalline hafnia", "design": {"dopant": "Ga", "codopant": "Lu", "share": 50}, "added_cations_1e14_per_cm2": {"Ga": 3.63, "Lu": 3.63}, "method": "Learned potentials made this structure. NEP89 quenched the two films, and PET-MAD relaxed them, and then, with every mass set to 25 u, melted the middle of the stack at 5000 K, held it at 3200 K for 4.5 ps, cooled it to 1400 K in 9 ps and then to 100 K, and relaxed it. r²SCAN at 500 eV (PAW, Γ point, dipole correction) then relaxed it for up to 12 steps, towards 0.12 eV/Å. Atoms tagged 0 stayed where the potentials put them, and those tagged 2 moved as one body. The undoped stacks' and crystalline oxides' values were calculated beforehand in the DFT code, with the same PAW files. A threshold shift is the vacuum step of a blank, which is the same stack with a layer of HfO₂, less this stack's.", "check_against_measurements": "This method missed its check: for six elements, differences between mean shifts were 0.32 V off, where 0.25 was allowed and predicting no change gives 0.44. That supports a large change's direction, and not its size. The other quantities are unchecked. No measured shift was compared for Ga. No measured shift was compared for Lu.", "limits": "There is no silicon channel, gate metal or fixed charge, and the layer was put at the interface by hand. The potentials have no explicit long-range electrostatics. PET-MAD's energies favour large dipoles more than r²SCAN's do, so it probably exaggerates differences between layers. The slab's free faces can set its gap. The melt's height is fixed by an assumed volume for each oxide, which the added thickness mostly repeats.", "note": "This is one small glass. Its step scatters from glass to glass by 0.6 to 1.2 V, depending on the layer, so only the mean of many is a prediction. A state's shares are as the DFT code divides it among the atoms, and another division would give other shares.", "zero_of_the_shifts": "The blank only adds HfO₂ to HfO₂, which should shift nothing, yet its vacuum step lies 0.26 ± 0.05 V from that of the stack with no layer, for an unknown cause. So the zero of these shifts is unsure by about that much, and those from the blank were mostly more negative than the measured ones.", "threshold_shift_of_all_cells_V": {"mean": 0.022, "standard_error": 0.071, "cells": 127, "mean_from_the_stack_with_no_layer": 0.288}, "r2SCAN": {"vacuum_step_hafnia_less_silica_eV": -0.98, "slab_gap_eV": 3.824, "highest_filled_state_shares": {"O": 0.93, "Si": 0.0, "Hf": 0.05, "Lu": 0.02, "Ga": 0.0}, "lowest_empty_state_shares": {"O": 0.56, "Si": 0.04, "Hf": 0.14, "Lu": 0.02, "Ga": 0.24}, "threshold_shift_V": -0.609, "largest_force_left_eV_per_angstrom": 0.111, "dopants": {"Ga": {"effective_coordination_number": 4.27, "oxygen_bond_angstrom": 1.89, "share_of_its_oxygens_on_Si": 0.5, "share_of_its_oxygens_on_Hf": 0.69}, "Lu": {"effective_coordination_number": 5.49, "oxygen_bond_angstrom": 2.239, "share_of_its_oxygens_on_Si": 0.53, "share_of_its_oxygens_on_Hf": 0.63}}, "Si_O_Si_bridges": 41, "oxygens_on_one_Si": 15, "O_O_bonds": 0}, "structure_from_the_learned_potentials": {"cell_angstrom": [10.5, 10.5, 29.0], "elements": "O Si O O Si O O O O O O O Si Si O O Si Si O O Si O O O O O O Si Si O Si Si O Si Si Si O Si O O O Si Si O O O O O Si Si O O Si Si O O O O O O Si O O O O Si O O O O Si O O O O Hf O O Hf O O O O O O O Hf O O O O O O Hf O O O O Hf O O O Hf Hf O O Hf Hf O O O O O O O O Hf O Hf O Hf Hf O Hf O Hf O Hf O Hf Hf O Hf O O Hf O Hf Hf O O Hf O Hf O O O O O Lu Lu O Ga Ga O O Ga Lu O O Lu O Ga O", "tags": "11101010001001110000010010011111101100010101111100010010000101001011001012222211221111222121212211221211112221111112122212222121211121212221121111111111111111111111", "positions_angstrom": [[3.645, 5.025, 10.608], [3.002, 6.235, 11.507], [10.455, 1.599, 11.017], [10.174, 3.996, 5.451], [7.433, 8.897, 13.937], [6.128, 1.006, 5.928], [5.983, 1.207, 10.628], [4.032, 7.667, 8.552], [0.287, 7.834, 7.766], [8.171, 8.088, 8.116], [6.72, 10.26, 13.561], [9.475, 1.37, 5.842], [5.433, 10.312, 6.823], [3.292, 3.75, 9.653], [9.546, 8.458, 10.171], [7.981, 8.281, 12.499], [9.619, 8.668, 8.516], [2.504, 10.096, 7.084], [2.319, 4.42, 5.829], [2.261, 8.677, 6.282], [0.765, 8.012, 6.222], [2.972, 7.039, 15.161], [1.303, 0.606, 6.711], [10.314, 9.224, 5.611], [7.245, 7.07, 10.275], [5.412, 8.695, 6.505], [7.575, 3.194, 5.752], [3.463, 8.789, 9.633], [0.108, 6.022, 12.717], [10.421, 0.247, 13.461], [3.681, 5.746, 14.456], [9.092, 2.395, 10.506], [9.706, 3.83, 10.04], [4.936, 7.294, 7.248], [4.673, 1.785, 15.7], [1.523, 2.05, 11.076], [6.409, 2.52, 8.055], [6.594, 1.3, 9.116], [6.242, 6.45, 7.695], [2.512, 0.838, 10.889], [8.523, 5.543, 8.674], [8.539, 7.554, 11.17], [10.264, 0.127, 6.495], [8.188, 1.485, 9.541], [0.213, 7.291, 13.695], [6.446, 6.476, 17.514], [2.77, 4.313, 14.428], [3.895, 6.166, 12.887], [9.132, 2.937, 6.159], [0.816, 5.0, 6.083], [6.099, 10.469, 8.306], [2.953, 7.706, 10.779], [6.217, 2.586, 6.43], [9.75, 4.507, 8.548], [4.382, 9.882, 10.405], [9.269, 3.171, 7.763], [0.504, 5.069, 7.681], [4.152, 6.164, 6.371], [0.719, 6.55, 5.518], [4.373, 1.674, 12.333], [3.755, 4.588, 6.602], [4.139, 2.387, 9.766], [2.544, 9.824, 8.676], [3.454, 4.271, 8.165], [9.387, 6.256, 11.664], [7.463, 6.754, 8.688], [4.938, 5.531, 15.445], [8.4, 2.527, 11.984], [3.888, 0.28, 6.682], [4.923, 3.544, 6.103], [4.206, 1.027, 10.784], [9.679, 10.195, 7.958], [9.529, 3.022, 17.749], [2.813, 2.473, 21.529], [0.087, 2.465, 21.724], [4.217, 7.714, 22.02], [2.845, 0.716, 23.48], [8.097, 0.717, 23.481], [10.027, 2.105, 13.356], [3.124, 1.498, 15.085], [0.081, 5.961, 21.729], [8.091, 4.216, 23.495], [8.369, 2.007, 14.538], [5.258, 2.613, 14.446], [0.39, 2.489, 15.274], [4.027, 4.496, 19.688], [9.464, 4.212, 22.02], [2.841, 4.213, 23.49], [0.406, 0.71, 23.539], [10.35, 0.316, 16.99], [2.804, 5.959, 21.532], [2.212, 1.891, 17.616], [8.054, 5.959, 21.534], [2.655, 5.927, 19.465], [8.063, 2.475, 21.534], [0.087, 9.46, 21.721], [7.386, 1.619, 17.536], [3.435, 6.384, 17.647], [1.554, 2.464, 23.112], [8.094, 7.712, 23.485], [1.358, 4.266, 19.191], [5.652, 7.719, 23.549], [8.139, 2.404, 19.377], [9.03, 1.681, 16.397], [8.786, 8.999, 14.89], [5.209, 9.448, 18.551], [4.217, 4.216, 22.019], [6.806, 2.467, 23.117], [5.333, 9.464, 21.728], [4.745, 2.663, 17.092], [1.356, 0.077, 19.441], [3.856, 7.615, 20.003], [2.772, 9.422, 17.252], [9.156, 4.215, 19.948], [3.808, 0.918, 19.678], [0.402, 7.713, 23.544], [1.997, 2.006, 19.49], [5.657, 0.716, 23.542], [9.469, 7.71, 22.017], [5.65, 4.216, 23.548], [3.113, 9.313, 19.302], [4.223, 0.717, 22.016], [2.842, 7.712, 23.487], [6.801, 5.965, 23.12], [5.338, 2.468, 21.727], [5.454, 0.942, 18.218], [5.33, 5.967, 21.733], [7.118, 9.219, 19.684], [2.811, 9.463, 21.531], [7.664, 5.792, 19.405], [1.678, 7.57, 16.691], [8.132, 9.247, 17.978], [1.553, 9.46, 23.112], [8.998, 5.922, 17.922], [8.063, 9.463, 21.532], [1.733, 0.463, 16.264], [0.399, 4.211, 23.546], [9.474, 0.712, 22.014], [6.804, 9.464, 23.114], [6.605, 7.408, 19.953], [1.527, 7.859, 18.896], [1.55, 5.96, 23.116], [9.282, 8.002, 19.931], [10.203, 9.342, 18.781], [10.32, 8.14, 17.082], [6.585, 7.975, 15.007], [1.476, 5.838, 11.858], [9.321, 0.711, 19.816], [10.401, 4.637, 13.617], [5.079, 4.708, 17.709], [6.558, 1.656, 12.939], [0.849, 5.425, 16.57], [10.341, 4.657, 18.161], [0.963, 4.289, 15.139], [1.781, 3.277, 10.052], [1.618, 2.553, 12.657], [3.299, 2.584, 13.552], [5.002, 7.567, 16.388], [6.644, 0.856, 19.809], [6.733, 4.037, 19.002], [8.297, 7.607, 16.631], [5.223, 0.372, 16.231], [10.478, 9.048, 14.138], [1.398, 9.203, 15.271]]}, "structure_after_r2SCAN": {"cell_angstrom": [10.5, 10.5, 29.0], "elements": "O Si O O Si O O O O O O O Si Si O O Si Si O O Si O O O O O O Si Si O Si Si O Si Si Si O Si O O O Si Si O O O O O Si Si O O Si Si O O O O O O Si O O O O Si O O O O Si O O O O Hf O O Hf O O O O O O O Hf O O O O O O Hf O O O O Hf O O O Hf Hf O O Hf Hf O O O O O O O O Hf O Hf O Hf Hf O Hf O Hf O Hf O Hf Hf O Hf O O Hf O Hf Hf O O Hf O Hf O O O O O Lu Lu O Ga Ga O O Ga Lu O O Lu O Ga O", "tags": "11101010001001110000010010011111101100010101111100010010000101001011001012222211221111222121212211221211112221111112122212222121211121212221121111111111111111111111", "positions_angstrom": [[3.524, 4.985, 10.628], [2.955, 6.259, 11.492], [10.42, 1.589, 10.977], [10.174, 3.996, 5.451], [7.337, 9.054, 13.824], [6.128, 1.006, 5.928], [5.968, 1.236, 10.614], [4.032, 7.667, 8.552], [0.287, 7.834, 7.766], [8.171, 8.088, 8.116], [6.634, 10.407, 13.411], [9.475, 1.37, 5.842], [5.433, 10.312, 6.823], [3.244, 3.725, 9.629], [9.536, 8.47, 10.166], [7.91, 8.378, 12.428], [9.619, 8.668, 8.516], [2.504, 10.096, 7.084], [2.319, 4.42, 5.829], [2.261, 8.677, 6.282], [0.765, 8.012, 6.222], [2.922, 7.19, 15.016], [1.303, 0.606, 6.711], [10.314, 9.224, 5.611], [7.217, 7.075, 10.263], [5.412, 8.695, 6.505], [7.575, 3.194, 5.752], [3.46, 8.795, 9.628], [0.044, 6.108, 12.747], [10.426, 0.423, 13.473], [3.666, 5.888, 14.394], [9.084, 2.409, 10.46], [9.722, 3.848, 10.036], [4.936, 7.294, 7.248], [4.606, 1.975, 15.559], [1.484, 2.041, 11.026], [6.409, 2.52, 8.055], [6.594, 1.3, 9.116], [6.242, 6.45, 7.695], [2.486, 0.829, 10.908], [8.523, 5.543, 8.674], [8.497, 7.595, 11.151], [10.264, 0.127, 6.495], [8.187, 1.471, 9.52], [0.077, 7.372, 13.744], [6.379, 6.712, 17.414], [2.736, 4.462, 14.363], [3.923, 6.224, 12.813], [9.132, 2.937, 6.159], [0.816, 5.0, 6.083], [6.099, 10.469, 8.306], [2.917, 7.716, 10.747], [6.217, 2.586, 6.43], [9.75, 4.507, 8.548], [4.371, 9.893, 10.406], [9.269, 3.171, 7.763], [0.504, 5.069, 7.681], [4.152, 6.164, 6.371], [0.719, 6.55, 5.518], [4.344, 1.762, 12.282], [3.755, 4.588, 6.602], [4.103, 2.37, 9.728], [2.544, 9.824, 8.676], [3.454, 4.271, 8.165], [9.33, 6.306, 11.684], [7.463, 6.754, 8.688], [4.911, 5.705, 15.387], [8.378, 2.629, 11.908], [3.888, 0.28, 6.682], [4.923, 3.544, 6.103], [4.181, 1.04, 10.773], [9.679, 10.195, 7.958], [9.458, 3.156, 17.611], [2.715, 2.661, 21.346], [-0.011, 2.653, 21.54], [4.119, 7.902, 21.836], [2.747, 0.904, 23.296], [7.999, 0.905, 23.297], [9.992, 2.271, 13.291], [3.076, 1.672, 14.935], [-0.017, 6.149, 21.545], [7.993, 4.404, 23.311], [8.315, 2.175, 14.442], [5.204, 2.834, 14.33], [0.386, 2.575, 15.213], [3.941, 4.688, 19.509], [9.366, 4.4, 21.836], [2.743, 4.401, 23.306], [0.308, 0.898, 23.355], [10.278, 0.43, 16.851], [2.707, 6.147, 21.348], [2.155, 2.004, 17.445], [7.956, 6.147, 21.35], [2.564, 6.09, 19.29], [7.966, 2.663, 21.35], [-0.01, 9.648, 21.537], [7.284, 1.794, 17.388], [3.369, 6.583, 17.5], [1.457, 2.652, 22.928], [7.996, 7.9, 23.301], [1.277, 4.381, 19.062], [5.555, 7.907, 23.366], [8.026, 2.599, 19.213], [8.938, 1.793, 16.296], [8.688, 9.199, 14.762], [5.129, 9.607, 18.341], [4.119, 4.404, 21.835], [6.708, 2.655, 22.933], [5.236, 9.652, 21.544], [4.662, 2.844, 16.955], [1.254, 0.262, 19.285], [3.746, 7.798, 19.82], [2.716, 9.59, 17.076], [9.082, 4.414, 19.762], [3.719, 1.09, 19.509], [0.305, 7.901, 23.36], [1.905, 2.186, 19.312], [5.559, 0.904, 23.358], [9.371, 7.898, 21.833], [5.552, 4.404, 23.364], [3.009, 9.495, 19.125], [4.125, 0.906, 21.832], [2.744, 7.9, 23.303], [6.703, 6.153, 22.936], [5.24, 2.656, 21.543], [5.345, 1.115, 18.067], [5.232, 6.155, 21.549], [7.044, 9.414, 19.502], [2.714, 9.651, 21.347], [7.576, 6.028, 19.232], [1.604, 7.739, 16.525], [8.051, 9.41, 17.787], [1.456, 9.648, 22.928], [8.915, 6.073, 17.736], [7.966, 9.651, 21.348], [1.629, 0.647, 16.042], [0.302, 4.399, 23.362], [9.376, 0.9, 21.83], [6.706, 9.652, 22.93], [6.507, 7.627, 19.835], [1.424, 8.058, 18.727], [1.452, 6.148, 22.932], [9.168, 8.165, 19.739], [10.134, 9.501, 18.594], [10.241, 8.276, 16.891], [6.484, 8.147, 14.893], [1.428, 5.944, 11.913], [9.209, 0.892, 19.638], [10.351, 4.707, 13.618], [5.02, 4.916, 17.536], [6.532, 1.833, 12.866], [0.814, 5.551, 16.505], [10.233, 4.805, 18.061], [0.962, 4.38, 15.12], [1.73, 3.208, 9.928], [1.581, 2.684, 12.548], [3.266, 2.76, 13.419], [4.907, 7.881, 16.358], [6.532, 1.04, 19.646], [6.659, 4.247, 18.842], [8.219, 7.745, 16.458], [5.164, 0.559, 16.063], [10.398, 9.182, 14.063], [1.369, 9.338, 15.116]]}, "run_times": ["melt and quench of 2 cells with the learned potential PET-MAD, 64 runs (164 atoms): 2,019 to 6,539 s each on 4 vCPUs (AMD EPYC, Intel Xeon).", "r²SCAN relaxation, 128 runs (164 atoms): 152 to 1,283 s each on 16 vCPUs (AMD EPYC, Intel Xeon).", "HSE06 single point, 3 runs (164 atoms): 629 to 732 s each on 16 vCPUs (AMD EPYC)."]}